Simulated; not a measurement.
{"material": "amorphous Si oxynitride with 87% N", "nominal_atomic_percent": {"N": 50.66, "O": 7.57, "Si": 41.78}, "how_its_cells_were_made": "The learned potential PET-MAD-S 1.6 cooled 6 melts of about 101 atoms (starting temperature 3700 to 4200 K) at 82 to 92 K/ps, with its pressure corrected to DFT's, to 45% of their starting temperature, and then to 300 K in a few ps. VASP, in r²SCAN+rVV10 without spin, then relaxed each glass's atoms and volume at 0 K. Springs kept the hot anions from pairing. So fast a quench leaves more disorder than a real glass has, and the composition may really crystallise or unmix.", "cell": "Number 4 of 6. One cell's values scatter about the glass's.", "atoms_in_the_cell": {"N": 52, "O": 8, "Si": 43}, "structure": {"method": "A learned potential's quench, last relaxed in r²SCAN+rVV10 by our DFT code.", "cubic_cell_side_angstrom": 10.664, "positions_angstrom": {"N": [[9.71, 1.07, 4.71], [9.7, 2.35, 9.86], [5.04, 8.77, 5.45], [3.27, 0.15, 6.81], [7.85, 3.46, 0.89], [3.75, 1.53, 9.15], [0.85, 2.6, 6.17], [2.62, 9.54, 4.14], [7.41, 5.0, 3.4], [1.44, 10.61, 9.07], [8.85, 9.28, 5.98], [4.0, 6.44, 0.81], [0.83, 2.6, 3.18], [2.74, 6.82, 3.34], [3.88, 6.06, 6.02], [0.4, 8.2, 2.74], [6.73, 10.0, 7.98], [6.36, 6.4, 5.18], [9.34, 1.37, 1.84], [6.98, 3.61, 5.86], [8.92, 7.15, 4.29], [9.99, 6.97, 7.14], [9.29, 0.9, 7.43], [2.8, 4.22, 2.19], [2.33, 1.92, 0.55], [1.09, 5.3, 7.4], [5.08, 0.11, 4.03], [7.3, 0.41, 5.47], [6.27, 5.12, 9.91], [1.4, 7.3, 5.37], [4.48, 2.03, 1.98], [0.18, 3.67, 0.91], [5.37, 1.44, 6.35], [0.93, 10.5, 6.1], [2.28, 4.44, 4.91], [4.5, 8.83, 2.18], [0.1, 8.26, 10.34], [6.65, 0.0, 1.76], [5.77, 7.34, 7.95], [1.38, 2.98, 8.88], [9.27, 7.23, 1.33], [1.74, 8.36, 7.97], [6.75, 2.29, 3.45], [7.06, 7.91, 2.58], [7.8, 7.72, 9.48], [9.45, 3.64, 7.31], [5.57, 8.72, 10.57], [3.43, 3.28, 7.02], [7.38, 2.88, 8.55], [7.98, 5.58, 7.71], [8.9, 9.76, 3.1], [4.82, 4.01, 4.34]], "O": [[2.68, 8.67, 10.65], [3.9, 3.95, 10.46], [5.5, 4.4, 1.79], [2.71, 1.64, 4.57], [5.78, 2.32, 10.51], [1.36, 6.21, 1.06], [8.63, 9.74, 0.36], [10.15, 5.12, 9.43]], "Si": [[6.38, 8.69, 8.99], [2.44, 0.18, 5.25], [4.04, 1.65, 7.44], [9.02, 8.19, 10.56], [2.72, 5.91, 1.89], [1.64, 2.89, 4.69], [7.77, 4.0, 7.29], [9.01, 2.31, 8.36], [6.37, 4.75, 4.75], [6.14, 8.98, 1.62], [5.68, 1.07, 2.73], [1.66, 8.13, 3.86], [9.88, 5.31, 7.78], [6.84, 3.43, 10.06], [9.38, 2.73, 0.78], [4.9, 5.12, 0.25], [4.09, 8.17, 0.61], [4.29, 3.55, 2.73], [7.04, 3.74, 2.37], [9.25, 8.07, 2.84], [4.12, 2.29, 0.08], [7.3, 6.74, 3.73], [6.97, 6.33, 8.8], [0.18, 3.7, 9.85], [1.86, 10.04, 7.49], [1.7, 3.68, 7.35], [5.24, 7.21, 6.26], [1.45, 8.94, 9.6], [8.34, 10.61, 1.7], [1.6, 3.05, 1.62], [4.3, 9.28, 3.81], [3.81, 4.32, 5.73], [5.56, 10.45, 5.71], [10.21, 1.59, 3.24], [9.22, 7.66, 5.86], [1.08, 7.01, 7.05], [8.66, 10.35, 4.64], [2.07, 1.5, 9.58], [2.54, 6.12, 4.89], [0.31, 7.42, 1.19], [10.55, 1.19, 6.24], [8.03, 10.42, 7.07], [6.57, 2.06, 5.26]]}}, "density": {"method": "The volume that VASP's r²SCAN+rVV10 gave after the learned potential's quench.", "known_error": "It was 4% from the measured density (root mean square) in 45 oxide glasses and dense films.", "g_per_cm3": 2.83}, "thermal_conductivity": {"method": "Calculated by the harmonic theory of Allen and Feldman, in r²SCAN+rVV10 without spin, by our plane-wave PAW DFT code. That relaxed the cell's atoms again at its volume, to 0.003 eV/Å, and found its force constants by perturbation theory, at 500 eV and Γ. They were interpolated to 4×4×4 wavevectors, with the long-ranged forces of the Born charges. A mode's diffusivity sums its couplings to the others by the heat flux, and we gave that sum's delta function a Gaussian's standard deviation of 1.8 meV, which is four spacings of the lower half of the modes. The modes have Bose–Einstein statistics, and the structure is frozen at every temperature. Anharmonicity, the long free paths of sound waves, any electrons' heat and a film's interfaces are left out.", "known_error": "It usually reads low, and it failed its check on films. For about 55 bulk oxide glasses at room temperature, it gave a median 0.8 of the measured value, and 0.65 to 1.1 for eight in ten. About a quarter of those were measured as diffusivities, which we multiplied by our own heat capacities. For 19 oxide and nitride films the median was 0.8 too, but that range was 0.5 to 1.6, and it predicted the changes between one laboratory's films no better than assuming none. In–Zn and In–Ga–Zn oxides read 0.45 to 0.75, and no oxide of Hf or Zr could be checked. Other temperatures are nearly unchecked, and the cold values can be much lower still, as Si₃N₄'s was at 100 K.", "cautions": ["Some of these results are doubtful; see the notes after them."], "at_300_k_w_per_m_k": 1.27, "along_x_y_and_z_at_300_k_w_per_m_k": [1.21, 1.25, 1.36], "by_temperature_w_per_m_k": {"100 K": 0.453, "150 K": 0.741, "200 K": 0.968, "250 K": 1.14, "300 K": 1.27, "400 K": 1.45, "500 K": 1.56, "600 K": 1.64}, "notes_on_the_results": {"cautions": ["In this cell, halving or doubling the Gaussian changes the value at 100 K by 11%."]}}, "dielectric_response": {"method": "Perturbation theory in r²SCAN+rVV10 by our DFT code, on a shifted 2×2×2 mesh, with the ions' part from the harmonic modes at Γ. One soft mode can dominate that part in a cell.", "known_error": "These weren't themselves checked against measurements. In 356 oxide cells both constants were a median 2% above those of a method in VASP, whose static constant erred by about 25% against measured oxides. That one was 1.6 to 1.8 times too high for five of nine films with much La or Zr, and only 0.4 to 0.6 of the four highest measured constants, those of Nb₂O₅, SrTa₂O₆, LaLuO₃ and a bismuth borate.", "electronic_dielectric_constant": 3.72, "static_dielectric_constant": 8.17, "mean_born_charges_e": {"N": -2.37, "O": -1.98, "Si": 3.23}}, "run_times": ["r²SCAN+rVV10 relaxation, perturbation theory with a field and Allen–Feldman sums in our DFT code (103 atoms): 505 s on 16 vCPUs (AMD EPYC)."]}